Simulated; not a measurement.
{"formula": "ZrWCr", "space_group": "Imma", "property": "altermagnetism and spin splitting", "method": {"name": "r²SCAN", "program": "dft", "known_error": "Its classing of a given order agreed with a second analysis for all 137 antiferromagnets in our tests, so it is as sure as the calculated order and structure."}, "notes": ["The values leave out spin–orbit coupling.", "The remaining notes are on the crystal's structure and ground state.", "r²SCAN puts the magnetic metals Cr, Fe and Co too low in energy beside many of their compounds, so one that has been made can seem unstable, most of all where that element is among its competing phases.", "r²SCAN can give a metal moments that are too large, or that the real one lacks, and can choose the wrong order."], "values": {"is_altermagnet": false, "largest_spin_moment_within_a_sphere_μB": 1.84, "best_other_order_less_best_altermagnet_meV_per_magnetic_atom": -17}, "structure": {"cell": {"a": 5.202, "b": 5.261, "c": 7.511}, "sites": [["Zr", "4e", 0, 0.25, 0.6248], ["W", "4a", 0, 0, 0], ["Cr", "4c", 0.25, 0.25, 0.25]], "relaxed_in": "r²SCAN", "starting_structure": "a calculated one from the Materials Project"}, "ground_state": {"method": "r²SCAN", "program": "dft", "energy_above_hull_meV_per_atom": 93, "magnetic_order": "antiferromagnetic"}, "notes_on_the_results": {"notes": ["In the calculated order, spins are opposed in all of the Cr–Cr pairs at 2.60 Å. The real crystal's pattern can be another.", "It isn't an altermagnet, since a translation takes one spin's atoms to the other's, which makes the two spins' bands the same at every k-point. Of the orders that were searched, the best altermagnet lies 17 meV per Cr higher. That compares the best order of each sort on the structure and k-points of the search's rougher runs, and so leaves out what each gains by relaxing."]}}